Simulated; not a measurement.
{"formula": "Hf6IrSb2", "space_group": "P-62m", "property": "optical response and colour of a metal", "method": {"name": "r²SCAN", "program": "dft", "known_error": "In our tests on 21 metals, its reflectance near 633 nm missed the measured one by 4 percentage points in the median, but by 19 to 28 in copper, TiN and AuAl₂, and in an earlier test by 38 in VN."}, "notes": ["The spectrum is that of independent particles, without local fields or spin–orbit coupling. The free electrons' damping isn't calculated, but taken as 0.1 eV. The transitions between bands are smeared by 0.1 eV, and their lifetimes, which would smooth peaks and dips, are left out.", "A reflectance is a flat surface's at normal incidence, and the colour is that of its mirror reflection in daylight. They and ε are means over polarisations. The film is free-standing and has that mean ε, and the sunlight is AM1.5G. The sphere is far smaller than the wavelength, and a value for a range is a mean over photon energy.", "The lowest plasmon is taken as the first energy at which ε₁ rises through zero with an ε₂ under 2, or under 5 if that zero is sharp. The strongest peak of energy loss can lie far higher. Over 8 eV ε₁ often grazes zero, so the plasmon can be many eV wide, and another zero could have counted. Its energy hasn't been tested against measurement."], "structure": {"cell": {"a": 7.78, "c": 3.617}, "sites": [["Hf", "3f", 0.4007, 0, 0], ["Hf", "3g", 0.7505, 0, 0.5], ["Ir", "1a", 0, 0, 0], ["Sb", "2d", "1/3", "2/3", 0.5]], "relaxed_in": "r²SCAN", "starting_structure": "a calculated one, made by putting other elements into a structure from the Materials Project or the Crystallography Open Database and relaxing it with the learned potential PET-OMat"}, "values": {"unscreened_plasma_energy_of_free_electrons_eV": 3.53, "least_unscreened_plasma_energy_over_polarisations_eV": 1.86, "polarisation_of_plasmon_and_onset": "along c", "lowest_plasmon_eV": 18.17, "interband_onset_eV": null, "reflectance_percent": {"450 nm": 51, "550 nm": 52, "633 nm": 56, "650 nm": 56}, "permittivity_at_633_nm": {"ε1": 1.4, "ε2": 24}, "interband_ε2": {"0.5 eV": 40, "0.75 eV": 38, "1 eV": 26, "1.25 eV": 26, "1.5 eV": 27, "2 eV": 23, "3 eV": 14, "5 eV": 11}, "colour_CIELAB": {"L*": 78, "a*": 1, "b*": 3, "C*": 3}, "sunlight_absorbed_by_an_opaque_piece_percent": 45, "daylight_through_a_10_nm_film_percent": 22, "width_of_hyperbolic_range_eV": 0.0, "absorption_of_a_small_sphere_in_water_um2_per_um3": {"400 to 700 nm": 14, "700 to 1350 nm": 4.5}, "mean_interband_ε2_from_800_to_2500_nm": 31}, "ground_state": {"method": "r²SCAN", "program": "dft", "energy_above_hull_meV_per_atom": 0, "magnetic_order": "none"}, "notes_on_the_results": {"notes": ["The free electrons' plasma energy is 3.53 eV (1.9 across c and 5.5 along c). The plasmon is given for light polarised along c, where the crystal conducts best. That polarisation's ε₁ first rises through zero at 1.21 eV, but with an ε₂ of 21 that is too damped to count as a plasmon. The lowest zero that is sharp, or has little loss, is the plasmon at 18.17 eV.", "For light polarised along c, the ε₂ of the transitions between bands is already over 1 at 0.3 eV, the lowest energy that is looked at, so no onset is given. A clear window, in which it stays under 1 just above the plasmon, is looked for only where the plasmon lies under 5 eV.", "At 633 nm, by axis, ε is 2.7 + 24i across c and −1.1 + 25i along c. Depending on the polarisation, it reflects 55% across c and 58% along c, a contrast of 3 points.", "The absorption of a small sphere of it in water has no strong, clear peak between 0.5 and 5 eV, but rises to 45 μm² per μm³ by 5 eV. The sphere's plasmon needs ε₁ near −3.5 and a small ε₂.", "From 1.73 eV to 3.41 eV, ε₁ is negative for one polarisation and positive for another, and that is the widest of several such stretches. But to count as hyperbolic it has to be larger in size than ε₂ in both, and no such range is 0.05 eV wide. Within that stretch it comes nearest at 2.56 eV, where ε is 4.0 + 17i across c and −3.8 + 15i along c."]}, "run_times": {"this_property": ["r²SCAN single point with independent-particle optics (9 atoms, 432 k-points, 194 bands, k·p interpolation between the k-points): 3.0 min on 4 vCPUs (AMD EPYC)."]}}